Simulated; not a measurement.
{"material": "MoTeSe on PbI₂", "family": "stacked monolayers of unlike semiconductors", "design": {"first": "PbI2", "second": "MoTeSe"}, "what": "The band offsets of one monolayer on another. The barrier for an electron is the second sheet's conduction edge less the first's, and for a hole the first's valence edge less the second's. Where a sheet's two faces are of different elements, the one named last faces the other sheet. A polar sheet's free structure may be given either way up. No sheet's stability was tested. Structures are Cartesian, in Å.", "method": "The programs are VASP 6.6.1 (our patched build r9) and our DFT code, both without spin polarisation. Each free sheet is relaxed in r²SCAN+rVV10 in VASP, within its structure type, after a rough relaxation in PBEsol. Its band edges against the vacuum are from HSE06 in VASP, plus a shift by spin–orbit coupling. Its r²SCAN edges, which are given for comparison, are also VASP's, without the coupling. For PbI₂, the spin–orbit shift is the difference between HSE06's bands with and without the coupling, in our DFT code. That sheet's bands are then interpolated onto a finer k-mesh, with the help of r²SCAN's bands with the coupling, also from our DFT code. For MoTeSe, the spin–orbit shift is from r²SCAN in VASP. The rise in the vacuum level across MoTeSe is from HSE06 in VASP, without the coupling. A slightly strained common cell gives the spacing, the binding and the dipole that joining makes, which is added to the offsets. The stack is relaxed in r²SCAN+rVV10 in VASP, with no dipole correction. Its binding and dipole are from single points in r²SCAN+rVV10 in our DFT code, with a dipole correction and without spin–orbit coupling. The common cell stands for a twisted or incommensurate stack, on which the spacing and binding depend. The sheets' mixing of states and screening of each other are left out, as are excitons, and an alloy is one ordered cell. The check against measurements used only VASP, with spin–orbit shifts from r²SCAN, so the steps in our DFT code are untested against measurement.", "check_against_measurements": {"summary": "No barrier for electrons was scored against a measurement in this family. Five between dichalcogenides of Mo, W or Pt were missed by 0.07 eV on average (Baranowski 2017, Li 2021, Catanzaro 2023, Zhao 2024, Zhang 2025). The one that was found for another sheet, from MoS₂ into BN, is converted from two measurements for holes that disagree (Xing 2020, Huberich 2026), and the calculation is 1.3 eV under their mean. The barrier for holes failed its check, mostly through doubtful measurements that it missed by up to 2.8 eV, as from WSe₂ into SnS₂ (Zribi 2019). It was 0.4 to 0.5 eV too small into BN from three dichalcogenides (Ulstrup 2019, Sushko 2020, Magorrian 2022), and 0.4 too large from MoSe₂ into PbI₂ (Xiao 2020). From WS₂ into GaS it is 0.97 eV, against 0.58 for stoichiometric GaS and 0.92 for a sulphur-poor film (Lu 2021). The least change below is a guess from those misses. No binding energy was checked.", "properties": {"barrier for electrons": {"bar": "unchecked", "least_change_taken_as_resolved": "0.6 eV"}}, "failed": {"barrier for holes": "an error in a change of 1.12 eV, against a bar of 0.35 and 1.07 for predicting no change, mostly through three doubtful measurements among nine"}}, "caution": "Some of these results are doubtful; see the notes after them.", "first": {"name": "PbI2", "formula": "PbI2", "structure_type": "octahedra, like CdI₂", "edges_against_the_facing_vacuum_eV": {"r2SCAN": {"valence": -6.648, "conduction": -3.652}, "HSE06": {"valence": -6.923, "conduction": -3.611}, "HSE06_with_spin_orbit_shift": {"valence": -6.747, "conduction": -4.297}}, "edges_in_this_cell's_zone": ["0.29 Å⁻¹ from Γ", "Γ"], "gap_eV": 2.45, "least_direct_gap_eV": 2.702, "vacuum_rise_from_far_to_facing_side_eV": 0.0, "before_relaxing": {"symbols": ["I", "Pb", "I"], "cell": [[4.4902, 0.0, 0.0], [-2.2451, 3.888627, 0.0], [0.0, 0.0, 17.543427]], "positions": [[0.0, 2.592418, 7.0], [0.0, 0.0, 8.771713], [2.2451, 1.296209, 10.543427]]}, "relaxed": {"symbols": ["I", "Pb", "I"], "cell": [[4.564774, 0.0, 0.0], [-2.282387, 3.95321, 0.0], [0.0, 0.0, 17.767776]], "positions": [[-0.0, 2.635473, 7.0], [-0.0, 0.0, 8.883888], [2.282387, 1.317737, 10.767776]]}}, "second": {"name": "MoTeSe", "formula": "MoTeSe", "structure_type": "trigonal prisms, like MoS₂", "edges_against_the_facing_vacuum_eV": {"r2SCAN": {"valence": -5.721, "conduction": -4.343}, "HSE06": {"valence": -5.924, "conduction": -4.208}, "HSE06_with_spin_orbit_shift": {"valence": -5.808, "conduction": -4.215}}, "edges_in_this_cell's_zone": ["K", "K"], "gap_eV": 1.592, "least_direct_gap_eV": 1.592, "vacuum_rise_from_far_to_facing_side_eV": 0.82, "before_relaxing": {"symbols": ["Se", "Mo", "Te"], "cell": [[3.3536, 0.0, 0.0], [-1.6768, 2.904303, 0.0], [0.0, 0.0, 17.613473]], "positions": [[-0.0, 1.936202, 7.0], [0.0, 0.0, 8.674731], [-0.0, 1.936202, 10.613473]]}, "relaxed": {"symbols": ["Se", "Mo", "Te"], "cell": [[3.423682, 0.0, 0.0], [-1.711841, 2.964995, 0.0], [0.0, 0.0, 17.458476]], "positions": [[-0.0, 1.976664, 7.0], [-0.0, 0.0, 8.606471], [-0.0, 1.976664, 10.458476]]}}, "alignment": "type II, with electrons in PbI₂ and holes in MoTeSe, 1.43 eV apart", "barriers_from_first_into_second_eV": {"electron": 0.159, "hole": -1.016}, "stack": {"principal_strains": [[-0.0039, -0.0039], [0.0039, 0.0039]], "spacing_A": 3.631, "rigid_binding_meV_per_A2": 11.83, "rise_of_second_sheet_by_the_dipole_eV": 0.078, "before_relaxing": {"symbols": ["I", "Pb", "I", "I", "Pb", "I", "I", "Pb", "I", "I", "Pb", "I", "Se", "Mo", "Te", "Se", "Mo", "Te", "Se", "Mo", "Te", "Se", "Mo", "Te", "Se", "Mo", "Te", "Se", "Mo", "Te", "Se", "Mo", "Te"], "cell": [[9.093949, 0.0, 0.0], [-4.546975, 7.875591, 0.0], [0.0, 0.0, 24.700252]], "positions": [[-0.0, 2.625197, 7.0], [0.0, 0.0, 8.883888], [2.273487, 1.312599, 10.767776], [-2.273487, 6.562992, 7.0], [-2.273487, 3.937796, 8.883888], [-0.0, 5.250394, 10.767776], [4.546974, 2.625197, 7.0], [4.546974, 0.0, 8.883888], [6.820461, 1.312599, 10.767776], [2.273487, 6.562992, 7.0], [2.273487, 3.937796, 8.883888], [4.546974, 5.250394, 10.767776], [4.207406, 0.920056, 14.241776], [6.15611, 1.295084, 15.848247], [4.207406, 0.920056, 17.700252], [3.557838, 4.295309, 14.241776], [5.506542, 4.670338, 15.848247], [3.557838, 4.295309, 17.700252], [0.959567, 2.045141, 14.241776], [2.908271, 2.420169, 15.848247], [0.959567, 2.045141, 17.700252], [2.90827, 7.670563, 14.241776], [0.31, 0.17, 15.848247], [2.90827, 7.670563, 17.700252], [0.309999, 5.420394, 14.241776], [2.258703, 5.795422, 15.848247], [0.309999, 5.420394, 17.700252], [6.805677, 3.170225, 14.241776], [-0.339568, 3.545253, 15.848247], [6.805677, 3.170225, 17.700252], [-2.93784, 6.545478, 14.241776], [-0.989136, 6.920507, 15.848247], [-2.93784, 6.545478, 17.700252]]}, "relaxed": {"symbols": ["I", "Pb", "I", "I", "Pb", "I", "I", "Pb", "I", "I", "Pb", "I", "Se", "Mo", "Te", "Se", "Mo", "Te", "Se", "Mo", "Te", "Se", "Mo", "Te", "Se", "Mo", "Te", "Se", "Mo", "Te", "Se", "Mo", "Te"], "cell": [[9.093949, 0.0, 0.0], [-4.546975, 7.875591, 0.0], [0.0, 0.0, 24.861391]], "positions": [[0.000135, 2.6252, 7.00025], [0.000246, -0.000806, 8.893693], [2.276385, 1.310602, 10.783811], [-2.273804, 6.563617, 7.000107], [-2.273015, 3.937741, 8.892672], [-0.003823, 5.247921, 10.768127], [4.546338, 2.624885, 7.0], [4.546053, 0.001021, 8.892552], [6.818937, 1.313911, 10.784164], [2.274266, 6.56265, 7.000356], [2.27372, 3.937595, 8.891919], [4.54949, 5.253633, 10.782468], [4.209349, 0.92027, 14.406371], [6.156913, 1.295379, 16.010291], [4.207933, 0.920371, 17.858975], [3.554553, 4.291145, 14.411903], [5.506514, 4.670947, 16.010956], [3.558193, 4.294664, 17.859609], [0.95586, 2.046845, 14.41112], [2.907412, 2.418692, 16.012559], [0.959487, 2.044598, 17.859831], [2.909544, 7.667598, 14.409039], [0.310197, 0.169486, 16.011866], [2.908491, 7.671177, 17.859302], [0.311903, 5.421782, 14.426201], [2.260685, 5.795174, 16.016763], [0.309706, 5.420617, 17.861391], [6.806162, 3.173289, 14.406323], [-0.340716, 3.544618, 16.015766], [6.804929, 3.170276, 17.858766], [-2.936159, 6.546345, 14.405978], [-0.989944, 6.922453, 16.014508], [-2.938314, 6.545364, 17.859096]]}}, "notes_on_the_results": {"warnings": ["One barrier is too near zero for this method to settle the type of alignment."]}, "run_times": ["HSE06 bands of a free sheet in our DFT code, on 12×12 k-points (3 atoms): 80 s on 16 vCPUs (Intel Xeon).", "HSE06 bands of a free sheet with spin–orbit coupling in our DFT code, on 12×12 k-points (3 atoms): 552 s on 16 vCPUs (Intel Xeon).", "r²SCAN bands of a free sheet with spin–orbit coupling in our DFT code, on 24×24 k-points (3 atoms): 36 s on 16 vCPUs (Intel Xeon).", "single point in r²SCAN+rVV10, in our DFT code, 3 runs (12 to 33 atoms): 14 to 26 s each on 8 vCPUs (AMD EPYC)."]}